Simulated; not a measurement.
{"formula": "Na3Al(HPO4)(PO4)(OH)", "space_group": "C2/m", "property": "surface energy and band edges", "of": {"face": "(2 0 -1)", "terminations": ["2 O, with O at 0.09 Å beneath it as cut", "H, with O at 0.19 Å, H at 0.38 Å and O at 0.48 Å beneath it as cut"]}, "method": {"name": "r²SCAN on a slab", "program": "dft"}, "notes": ["The cut breaks 11.7 Na–O (2.17 to 2.64 Å) and 2.9 Al–O (1.86 Å) bonds per nm², for the two new faces together.", "The slab's two sides differ, so its energy and stress are their means, and any pair of numbers is in the order of the terminations.", "The slab is bare and stoichiometric. A learned potential (PET-OMat) chose its cut.", "The remaining notes are on the crystal's structure and ground state.", "The gap in r²SCAN is typically 20 to 30% too narrow, by our tests."], "caution": "Some of these results are doubtful; see the notes after them.", "values": {"mean_surface_energy_J_per_m2": null, "ionisation_energy_eV": null, "electron_affinity_eV": null}, "structure": {"cell": {"a": 15.23, "b": 7.046, "c": 7.018, "beta": 96.65}, "sites": [["Na", "4e", 0.25, 0.25, 0], ["Na", "4h", 0, 0.2349, 0.5], ["Na", "4i", 0.3874, 0, 0.7866], ["Al", "4f", 0.25, 0.25, 0.5], ["H", "4i", 0.0612, 0, 0.8971], ["H", "4i", 0.1916, 0, 0.6789], ["P", "4i", 0.1201, 0, 0.207], ["P", "4i", 0.3782, 0, 0.2752], ["O", "4i", 0.0264, 0, 0.2604], ["O", "4i", 0.1197, 0, 0.9791], ["O", "4i", 0.2414, 0, 0.6059], ["O", "4i", 0.3338, 0, 0.0697], ["O", "4i", 0.4781, 0, 0.2876], ["O", "8j", 0.1511, 0.321, 0.6163], ["O", "8j", 0.1715, 0.1799, 0.2733]], "relaxed_in": "r²SCAN", "starting_structure": "a calculated one from the Materials Project", "slab": {"atoms": 102, "thickness_A": 16.3, "surface_cell": {"a": 7.05, "b": 10.36, "gamma": 70.1}}}, "ground_state": {"method": "r²SCAN", "program": "dft", "energy_above_hull_meV_per_atom": 0, "magnetic_order": "none"}, "notes_on_the_results": {"notes": ["As cut, the slab has an electric field inside, from a polar cut or from charge that passes between its sides, and it wasn't relaxed. Another termination of this face needn't have one. Such a field tilts a slab's levels, and makes its energy depend on its thickness. So its figures are unreliable, and none is given as a value."], "on_the_method": {"known_error": "None applies, since it gives no value."}}, "run_times": {"this_property": ["The learned potential PET-OMat, first guess at the structure, which DFT may not use (34 atoms): 13 s on 4 vCPUs (AMD EPYC).", "The learned potential PET-OMat, screening and relaxations of candidate slabs, 5 runs: from 3.1 min (at most 128 atoms, 1 face) to 17 min (at most 128 atoms, 11 faces) on 16 vCPUs, summing to 36 min.", "r²SCAN relaxation in a fixed cell, 4 runs (cell with vacuum): from 28 s (68 atoms, 9 k-points, 7 steps) to 83 s (102 atoms, 6 k-points, 13 steps) on 16 vCPUs (AMD EPYC), summing to 4.0 min.", "r²SCAN single point, 14 runs: from 8 s (34 atoms, 45 k-points) to 2.9 min (102 atoms, 64 k-points, cell with vacuum) on 16 vCPUs, summing to 11 min.", "r²SCAN single point, 3 runs (34 atoms, 36 k-points): 18 to 21 s each on 4 vCPUs (AMD EPYC), summing to 59 s.", "r²SCAN single point with band energies, 2 runs (102 atoms, 9 k-points, bands at 20 k-points, cell with vacuum): 98 s to 2.0 min each on 16 vCPUs.", "r²SCAN single point with band energies, 2 runs (34 atoms, bands at 1 k-point): 11 s (18 k-points) and 13 s (24 k-points) on 4 vCPUs (AMD EPYC).", "HSE06 single point with band energies (34 atoms, 18 k-points, bands at 1 k-point): 16 s on 16 vCPUs (AMD EPYC).", "HSE06 single point (68 atoms, 4 k-points, cell with vacuum): 47 s on 16 vCPUs (AMD EPYC).", "Together these used 15 vCPU-hours.", "These runs were for 5 cuts of its faces together."]}}